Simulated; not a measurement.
{"formula": "V2Ni3Ir4", "space_group": "C2/m", "property": "orbital make-up of the electronic states", "method": {"name": "r²SCAN, with Löwdin's projections of the states", "program": "our DFT code", "known_error": "In our tests on 61 crystals, our DFT code and VASP agreed within 0.05 eV on a centre and 1 point on a share nine times in ten, but another choice of orbitals often changes a share by 10 to 60% of itself, and typically moves a centre by 0.1 eV, or by 0.3 for an early metal's d and 0.7 for a metal's p."}, "notes": ["Our DFT code projects the states on free atoms' orbitals, made orthogonal by Löwdin's method, and our own script averages over energy, so counts and shares are approximate.", "A shell's centre is the mean energy of the middle 80% of its filled states, over all its element's atoms, and its marks are the means around their 10% and 90% points. Its count includes its share of the bonds, so a formally empty shell has one too.", "Energies are from the Fermi level, and states are counted down to −12 eV, or −17 for V 3d. A shell may have gaps between its marks, so its centre is a mean and needn't be a level. Weight in a distant band can pull a mark far out, and the centre too.", "Densities of states are of both spins, and are converged to about 5%, except beside narrow peaks and in dips. Those at the Fermi level are averaged over about 0.1 eV, so beside a steep edge they take in its tail.", "The rest of the states lies in shells that aren't named, such as most elements' outer s, or in no orbital, as between the atoms. Most metals' empty p shells aren't projected on, so their neighbours' counts and shares take in part of that weight.", "These states are calculated without spin–orbit coupling, which would split Ir 5d."], "caution": "The crystal's structure or ground state is in some doubt; see the notes after the results.", "structure": {"cell": {"a": 8.094, "b": 3.771, "c": 7.808, "beta": 105.67}, "sites": [["V", "4i", 0.3309, 0, 0.7821], ["Ni", "2a", 0, 0, 0], ["Ni", "4i", 0.3339, 0, 0.4518], ["Ir", "4i", 0.0055, 0, 0.338], ["Ir", "4i", 0.3372, 0, 0.1133]], "relaxed_in": "r²SCAN", "starting_structure": "a calculated one from the Alexandria database"}, "values": {"filled_shells": {"V 3d": {"electrons_per_atom": 3.8, "centre_eV": -2.54, "lower_mark_eV": -5.5, "upper_mark_eV": -0.5}, "Ni 3d": {"electrons_per_atom": 8.8, "centre_eV": -2.11, "lower_mark_eV": -4.4, "upper_mark_eV": -0.7}, "Ir 5d": {"electrons_per_atom": 7.9, "centre_eV": -3.7, "lower_mark_eV": -5.9, "upper_mark_eV": -0.9}}, "states_at_the_fermi_level_per_eV_per_atom": 0.93, "mean_states_per_eV_per_atom_in_ranges_from_the_fermi_level": {"−1.5 to 0 eV": 1.3, "−0.3 to 0 eV": 0.93, "0 to 0.3 eV": 0.92, "0 to 1.5 eV": 0.94}, "shares_at_the_fermi_level_percent": {"Ni 3d": 36, "Ir 5d": 33, "V 3d": 22, "the rest": 8}, "states_at_the_fermi_level_per_eV_per_atom_of_its_element": {"V 3d": 0.92, "Ni 3d": 1.01, "Ir 5d": 0.7}}, "ground_state": {"method": "r²SCAN", "program": "our DFT code", "energy_above_hull_meV_per_atom": 66, "magnetic_order": "ferromagnetic"}, "notes_on_the_results": {"notes": ["Within 1.5 eV of the Fermi level the density of states, per eV and atom and averaged over about 0.1 eV, is highest (1.78) at the lower end of that range. Within 1.5 eV of the Fermi level it is lowest (0.58) at +0.70 eV.", "The remaining notes are on the crystal's structure and ground state.", "DFT often gives a metal weak moments that the real one lacks, so this one's may not be real."]}, "run_times": {"this_property": ["Our DFT code, r²SCAN single point with density of states (9 atoms, 605 k-points, 3,249-point k-mesh for the density of states, spin-polarised): 2.7 min on 16 vCPUs (Intel Xeon)."]}}